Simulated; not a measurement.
{"formula": "Pt5TlP", "space_group": "P4/mmm", "property": "optical response and colour of a metal", "method": {"name": "r²SCAN", "program": "dft", "known_error": "In our tests on 21 metals, its reflectance near 633 nm missed the measured one by 4 percentage points in the median, but by 19 to 28 in copper, TiN and AuAl₂, and in an earlier test by 38 in VN."}, "notes": ["The spectrum is that of independent particles, without local fields or spin–orbit coupling. The free electrons' damping isn't calculated, but taken as 0.1 eV. The transitions between bands are smeared by 0.1 eV, and their lifetimes, which would smooth peaks and dips, are left out.", "A reflectance is a flat surface's at normal incidence, and the colour is that of its mirror reflection in daylight. They and ε are means over polarisations. The film is free-standing and has that mean ε, and the sunlight is AM1.5G. The sphere is far smaller than the wavelength, and a value for a range is a mean over photon energy.", "The lowest plasmon is taken as the first energy at which ε₁ rises through zero with an ε₂ under 2, or under 5 if that zero is sharp. The strongest peak of energy loss can lie far higher. Over 8 eV ε₁ often grazes zero, so the plasmon can be many eV wide, and another zero could have counted. Its energy hasn't been tested against measurement."], "structure": {"cell": {"a": 3.971, "c": 7.153}, "sites": [["Pt", "1a", 0, 0, 0], ["Pt", "4i", 0, 0.5, 0.3032], ["Tl", "1c", 0.5, 0.5, 0], ["P", "1b", 0, 0, 0.5]], "relaxed_in": "r²SCAN", "starting_structure": "a calculated one from the Materials Project"}, "values": {"unscreened_plasma_energy_of_free_electrons_eV": 3.54, "least_unscreened_plasma_energy_over_polarisations_eV": 3.29, "polarisation_of_plasmon_and_onset": "along c", "lowest_plasmon_eV": 18.65, "interband_onset_eV": null, "reflectance_percent": {"450 nm": 57, "550 nm": 58, "633 nm": 58, "650 nm": 57}, "permittivity_at_633_nm": {"ε1": 3.2, "ε2": 29}, "interband_ε2": {"0.5 eV": 12, "0.75 eV": 24, "1 eV": 54, "1.25 eV": 41, "1.5 eV": 35, "2 eV": 29, "3 eV": 14, "5 eV": 7.4}, "colour_CIELAB": {"L*": 81, "a*": -2, "b*": 1, "C*": 2}, "sunlight_absorbed_by_an_opaque_piece_percent": 41, "daylight_through_a_10_nm_film_percent": 16, "width_of_hyperbolic_range_eV": 0.0, "absorption_of_a_small_sphere_in_water_um2_per_um3": {"400 to 700 nm": 13, "700 to 1350 nm": 3.5}, "mean_interband_ε2_from_800_to_2500_nm": 35}, "ground_state": {"method": "r²SCAN", "program": "dft", "energy_above_hull_meV_per_atom": 0, "magnetic_order": "none"}, "notes_on_the_results": {"notes": ["The free electrons' plasma energy is 3.54 eV (3.3 across c and 4.0 along c). The plasmon is given for light polarised along c, where the crystal conducts best. That polarisation's ε₁ first rises through zero at 0.53 eV, but with an ε₂ of 26 that is too damped to count as a plasmon. The lowest zero that is sharp, or has little loss, is the plasmon at 18.65 eV.", "Up to 8 eV, the mean ε₂ of the transitions between bands has a local peak of 55 at 1.1 eV. For light polarised along c, the ε₂ of the transitions between bands is already over 1 at 0.3 eV, the lowest energy that is looked at, so no onset is given. A clear window, in which it stays under 1 just above the plasmon, is looked for only where the plasmon lies under 5 eV.", "At 633 nm, depending on the polarisation, it reflects 60% across c and 54% along c, a contrast of 6 points.", "The absorption of a small sphere of it in water has no strong, clear peak between 0.5 and 5 eV, but rises to 57 μm² per μm³ by 5 eV. The sphere's plasmon needs ε₁ near −3.5 and a small ε₂.", "From 6.10 eV to 7.11 eV, ε₁ is negative for one polarisation and positive for another, and that is the widest of several such stretches. But to count as hyperbolic it has to be larger in size than ε₂ in both, and no such range is 0.05 eV wide. Within that stretch it comes nearest at 6.56 eV, where ε is −1.1 + 7.2i across c and 1.6 + 7.3i along c."]}, "run_times": {"this_property": ["r²SCAN single point with independent-particle optics (7 atoms, 512 k-points, 60 empty bands): 6.2 min on 4 vCPUs (AMD EPYC)."]}}